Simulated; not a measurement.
{"property": "formation energy and charge levels of a defect in a 2D semiconductor or insulator", "host": "monolayer SnO (litharge type)", "formula": "SnO", "defect": "Te on a site of O", "symbol": "Te_O", "series": ["Atoms on a site of O, in monolayer SnO, with what is put in changing", "Monolayers with Te on the site of an anion, with the host changing"], "method": "Plane-wave PAW DFT in our DFT code, on a free-standing monolayer that repeats only in its plane, with no symmetry and no vibrations. r²SCAN+rVV10 made 83 rough relaxations in a cell of 64 sites at one k-point, from different sites, remade bonds, random moves and net spins, and from the lowest neutral shapes among 120 relaxations in a learned potential. The search had no starts from the learned potential PET-MAD. In 3,051 other cases its starts gave a neutral form over 0.1 eV (4% of a typical gap) below the other first starts' in 1.0%, and such a form of another defect in 2.4%. That test covered only neutral states. r²SCAN+rVV10 relaxed the lowest few at each charge in the main cell of 100 sites at Γ, and HSE06, which has no dispersion here, relaxed the lowest few of those, and each charge's shape at the next. r²SCAN+rVV10 also tried HSE06's lowest. rev-vdW-DF2 relaxed only r²SCAN+rVV10's lowest, or failing that HSE06's. Each of these three functionals has its own lattice, which is held. Forces were brought under 0.025 eV/Å. The charges from −2 to +2 were tried. The screened hybrid is a single point on HSE06's structure. It is r²SCAN with a share of exact exchange that follows the sheet's calculated screening, from 21% at short range to 100% at long range. Spin–orbit coupling is only in the values that name it, which are single points with any moment along the normal. Each listed charge's lowest state in the main cell was tested by our DFT code's search for lower electronic states. A charged cell is corrected to a lone defect by our own form of the dielectric-slab correction (after Komsa and others, Phys. Rev. X 4, 031044), with r²SCAN+rVV10's static polarisabilities and the far atoms' potentials.", "lab_check_and_known_error": "This kind missed its lab check for levels, sites and ionisation energies, and passed it for the type of doping. The levels were measured by tunnelling in Mo and W dichalcogenides on substrates, while these sheets are free, and are themselves uncertain by 0.1 to 0.35 eV. With spin–orbit shifts added, HSE06's one-electron levels missed 21 measured depths by 0.30 eV on average (14% of the gap, against a mark of 10%), mostly by being shallower, and ordered 87% of clearly different pairs rightly. Its charge transition levels missed 12 by 0.29 eV (15%), the screened hybrid's by 0.27 (14%), and both ordered only 55% rightly. HSE06 had the measured type of doping in 24 of 26 cases, and the site, shape or spin in 10 of 14, some of them measured on thicker crystals, and two hosts' ionisation energies missed by 3% on average. Before doubtful measurements were set aside those were 25 of 29, 10 of 15 and, for three hosts, 6%. No formation energy was checked against a measurement. In r²SCAN+rVV10, and mostly in Mo and W dichalcogenides, a cell about twice as large moved formation energies and levels by 0.02 eV on average (under 1% of the mean energy or gap), though a shallow carrier's can move by 0.2. In that functional VASP repeated 49 formation energies to 0.02 eV on average (0.7% of their mean size), and 99 levels to under 0.01 eV (0.3% of the gap). In 59 cases from across this kind, a search with three times the starts found an HSE06 state that was over 0.1 eV lower (4% of a typical gap) at 10 of 195 charges, by up to 0.85 eV, though at none in a Mo or W dichalcogenide.", "definitions": "A defect counts as named while its guests stay near their sites and no other atom leaves its own by most of a bond. Other defects of the same atoms, such as swaps, weren't searched in full. Charge transition levels are thermodynamic, between the lowest shapes and spins found at each charge, and include the weakly screened energy of charging a sheet in vacuum. Of the band gaps, only the screened hybrid's and G₀W₀'s have that energy too, so a level just beyond another method's edge (a negative depth) can be inside a free sheet's gap. The screened hybrid's depths can be a few tenths of an eV too large, as its gap is mostly wider than G₀W₀'s and lacks spin–orbit coupling. A substrate or a dielectric would narrow the gap, and make donors and acceptors shallower. A carrier spreads over the cell if its mean weight on the outer half of the atoms is over 60% of that on all. A charge that is only such a carrier isn't counted, and a method that doesn't hold a charge has no value for its levels. A defect that is positive at mid-gap acts as a donor, and one that is negative as an acceptor, while a neutral one may still be a deep trap. There two charges are given where a level lies within 0.1 eV, and a neutral defect's spread carrier counts as given up. The screening length is 2π times the in-plane polarisability. One-electron levels are Kohn–Sham eigenvalues above that method's valence band, aligned by the far atoms with no charge correction. They're among the ten bands on either side of the last filled one, less those that spread over the cell. Without spin or spin–orbit coupling each holds two electrons. HSE06's solid reservoirs have r²SCAN+rVV10's cells, which are scaled to its own minimum unless they hold layers, chains or molecules. In a limit that is rich in one of the host's elements, the monolayer sets the other's, and no further compound is considered. A method in which the monolayer is unstable against its elements has no such limits. Heights count from the bent sheet, and nearest atoms are in Å from the defect's middle, with z along the normal. Moments are Hirshfeld's. A small v is a vacancy.", "notes": ["The defects' structures include a slight distortion of the whole sheet.", "Te_O(+2) bends or strains the whole cell, so its energy depends on the cell's size.", "Te_O(+2) fits the model of its charge poorly, so its correction is less sure.", "Te_O(-2) fits the model of its charge poorly, so its correction is less sure.", "At the charge +2 the atoms ended as another defect than HSE06's, or didn't settle, in rev-vdW-DF2, so those values are left out.", "The charge -3 wasn't tried, and may be stable too.", "In the screened hybrid the charge +2 isn't listed as stable, since it's the lowest only at Fermi levels where the perfect sheet itself traps carriers, or within 0.05 eV of those.", "In HSE06 the charge +1 isn't listed as stable, since it's the lowest only at Fermi levels where the perfect sheet itself traps carriers, or within 0.05 eV of those.", "In the screened hybrid the charge +1 is stable over less than 0.15 eV, which is within the method's error.", "In HSE06 and the screened hybrid the charge -2 is stable over less than 0.15 eV, which is within the method's error."], "host_values": {"lattice_constants_Å": {"HSE06": [3.778], "r²SCAN+rVV10": [3.755], "rev-vdW-DF2": [3.815]}, "bonds_in_HSE06_Å": {"Sn–O": [2.22]}, "band_gap_eV": {"HSE06": 3.99, "screened hybrid": 5.62, "r²SCAN+rVV10": 3.42, "rev-vdW-DF2": 3.05, "r²SCAN+rVV10 with spin–orbit coupling": 3.41, "G₀W₀ from r²SCAN, on HSE06's structure": 5.5}, "valence_band_from_the_vacuum_eV": {"HSE06": -6.1, "screened hybrid": -7.05, "r²SCAN+rVV10": -5.85, "rev-vdW-DF2": -5.58, "r²SCAN+rVV10 with spin–orbit coupling": -5.86}, "static_screening_length_in_r²SCAN+rVV10_Å": 35.6, "carriers_trapped_by_the_perfect_sheet": {"about": "In the same cells and methods, the sheet with no defect was searched for a pair of holes or of electrons that traps itself, from joined atoms and broken bonds, and in HSE06 for a single carrier, from a few distortions. A positive depth means that they are lower trapped than in the band, and a negative one that the state is metastable. No barrier to trapping was calculated, and none of this was checked against a measurement.", "states": [{"carriers": "an electron", "structure_in_HSE06": "Of the host's atoms, these have drawn apart: O–Sn from 2.22 to 3.40 Å (×2). The sheet bends by 0.2 Å across the cell. The largest moment is 0.62 μB, on Sn.", "transition": "(0/-1)", "below_the_conduction_band_eV": {"HSE06": 0.28, "screened hybrid": 0.99}}, {"carriers": "two electrons", "structure_in_HSE06": "Of the host's atoms, these have drawn together: Sn–Sn from 3.78 to 2.96 Å. Of the host's atoms, these have drawn apart: O–Sn from 2.22 to 3.37 Å (×2) and O–Sn from 2.22 to 3.41 Å (×2). The sheet bends by 0.2 Å across the cell.", "transition": "(0/-2)", "below_the_conduction_band_eV": {"HSE06": 0.14, "screened hybrid": 0.84, "r²SCAN+rVV10": -0.21}}, {"carriers": "a hole", "structure_in_HSE06": "No bond is made or broken. The largest moment is 0.52 μB, on Sn.", "transition": "(+1/0)", "above_the_valence_band_eV": {"HSE06": 0.01, "screened hybrid": 0.78}}, {"carriers": "two holes", "structure_in_HSE06": "One O lies 0.25 Å from the sheet's middle plane, with 1 O at 1.45 Å and 2 Sn at 2.18 and 2.20 Å. A site of O is empty, and around it Sn–Sn is 3.74, 3.85, 3.89, 4.02, 4.16 and 4.33 Å, against 3.54 and 3.78 Å in the perfect sheet. Of the host's atoms, these have drawn apart: O–Sn from 2.22 to 2.68 Å and O–Sn from 2.22 to 2.90 Å. The sheet bends by 0.3 Å across the cell.", "transition": "(+2/0)", "above_the_valence_band_eV": {"HSE06": -1.02, "screened hybrid": -0.39, "r²SCAN+rVV10": -1.55}}]}, "formation_energy_eV_per_formula_unit": {"HSE06": -2.35, "r²SCAN+rVV10": -2.63, "rev-vdW-DF2": -2.62}}, "formation_energy_when_neutral_eV": {"from solid Te (P3_121) and O₂ gas": {"HSE06": 3.16, "r²SCAN+rVV10": 3.82, "rev-vdW-DF2": 3.6}, "on the two limits": "They are lower bounds, since a guest's own compounds with the host's elements may form first, which can raise them by several eV.", "Sn-rich, with Te from solid Te (P3_121)": {"HSE06": 0.81, "r²SCAN+rVV10": 1.19, "rev-vdW-DF2": 0.98}, "O-rich, with Te from solid Te (P3_121)": {"HSE06": 3.16, "r²SCAN+rVV10": 3.82, "rev-vdW-DF2": 3.6}}, "charge_with_the_Fermi_level_at_mid_gap": {"HSE06": "0", "screened hybrid": "0", "r²SCAN+rVV10": "0", "rev-vdW-DF2": "0"}, "charges_stable_within_the_gap": {"HSE06": [0, -1, -2], "screened hybrid": [1, 0, -1, -2]}, "charge_transition_levels": [{"transition": "(+2/+1)", "caution": "Some of these results are doubtful; see the notes after them.", "from_the_vacuum_eV": {"HSE06": -6.51, "screened hybrid": -6.85, "r²SCAN+rVV10": -6.84, "r²SCAN+rVV10 with spin–orbit coupling": -6.84}, "above_the_valence_band_eV": {"HSE06": -0.41, "screened hybrid": 0.21, "r²SCAN+rVV10": -0.98, "r²SCAN+rVV10 with spin–orbit coupling": -0.98}, "below_the_conduction_band_eV": {"HSE06": 4.4, "screened hybrid": 5.41, "r²SCAN+rVV10": 4.4, "r²SCAN+rVV10 with spin–orbit coupling": 4.39}, "notes_on_the_results": {"caution": ["In HSE06 and the screened hybrid the perfect sheet's own level for trapped holes is deeper than this one or within 0.2 eV of it, so in this step the defect holds them little better, if at all. At the charge +2 the carrier is lower when spread over the cell in r²SCAN+rVV10, where a higher state that holds it is counted. At the charge +2 the same atoms were 0.2 eV lower as another defect, in r²SCAN+rVV10's rough search, which isn't counted. At the charge +1 the same atoms were 0.5 eV lower as another defect, in r²SCAN+rVV10's rough search, which isn't counted."]}}, {"transition": "(+1/0)", "caution": "Some of these results are doubtful; see the notes after them.", "from_the_vacuum_eV": {"HSE06": -6.05, "screened hybrid": -6.21, "r²SCAN+rVV10": -6.11, "r²SCAN+rVV10 with spin–orbit coupling": -6.12}, "above_the_valence_band_eV": {"HSE06": 0.05, "screened hybrid": 0.85, "r²SCAN+rVV10": -0.26, "r²SCAN+rVV10 with spin–orbit coupling": -0.26}, "below_the_conduction_band_eV": {"HSE06": 3.94, "screened hybrid": 4.77, "r²SCAN+rVV10": 3.67, "r²SCAN+rVV10 with spin–orbit coupling": 3.66}, "notes_on_the_results": {"caution": ["In HSE06 and the screened hybrid the perfect sheet's own level for trapped holes is deeper than this one or within 0.2 eV of it, so in this step the defect holds them little better, if at all. At the charge +1 the same atoms were 0.5 eV lower as another defect, in r²SCAN+rVV10's rough search, which isn't counted."]}}, {"transition": "(0/-1)", "from_the_vacuum_eV": {"HSE06": -2.87, "screened hybrid": -3.04, "r²SCAN+rVV10": -2.93, "rev-vdW-DF2": -2.8, "r²SCAN+rVV10 with spin–orbit coupling": -2.95}, "above_the_valence_band_eV": {"HSE06": 3.23, "screened hybrid": 4.02, "r²SCAN+rVV10": 2.92, "rev-vdW-DF2": 2.79, "r²SCAN+rVV10 with spin–orbit coupling": 2.91}, "below_the_conduction_band_eV": {"HSE06": 0.77, "screened hybrid": 1.6, "r²SCAN+rVV10": 0.49, "rev-vdW-DF2": 0.26, "r²SCAN+rVV10 with spin–orbit coupling": 0.5}}, {"transition": "(-1/-2)", "from_the_vacuum_eV": {"HSE06": -2.51, "screened hybrid": -2.48, "r²SCAN+rVV10": -2.58, "rev-vdW-DF2": -2.56, "r²SCAN+rVV10 with spin–orbit coupling": -2.6}, "above_the_valence_band_eV": {"HSE06": 3.59, "screened hybrid": 4.58, "r²SCAN+rVV10": 3.27, "rev-vdW-DF2": 3.02, "r²SCAN+rVV10 with spin–orbit coupling": 3.26}, "below_the_conduction_band_eV": {"HSE06": 0.4, "screened hybrid": 1.04, "r²SCAN+rVV10": 0.14, "rev-vdW-DF2": 0.03, "r²SCAN+rVV10 with spin–orbit coupling": 0.15}, "notes_on_the_results": {"caution": ["In HSE06 and the screened hybrid the perfect sheet's own level for trapped electrons is deeper than this one or within 0.2 eV of it, so in this step the defect holds them little better, if at all."]}}], "agreement_of_the_methods": "HSE06, r²SCAN+rVV10 and rev-vdW-DF2 agree on the sign of the formation energy from the elements, and span 0.66 eV, or 17% of the largest. HSE06, screened hybrid, r²SCAN+rVV10 and rev-vdW-DF2 agree on its charge at mid-gap. From the vacuum, the 3 functionals' (+2/+1) levels span 0.34 eV, or 9% of HSE06's gap. From the vacuum, the 3 functionals' (+1/0) levels span 0.16 eV, or 4% of HSE06's gap. From the vacuum, the 4 functionals' (0/-1) levels span 0.24 eV, or 6% of HSE06's gap. From the vacuum, the 4 functionals' (-1/-2) levels span 0.10 eV, or 3% of HSE06's gap.", "states": [{"charge": 2, "method": "HSE06", "net_spin_μB": 0, "structure": "One O lies 1.17 Å along the normal and 0.82 Å sideways from a site of O, with 3 Sn at 1.93, 2.15 and 2.39 Å. From it, that site's other neighbours are 1 Sn at 4.24 Å. One O lies 1.01 Å along the normal and 0.87 Å sideways from a site of O, with 3 Sn at 2.03, 2.08 and 2.24 Å. From it, that site's other neighbours are 1 Sn at 3.96 Å. One O lies 0.86 Å along the normal and 0.75 Å sideways from a site of O, with 3 Sn at 1.93, 2.22 and 2.31 Å. From it, that site's other neighbours are 1 Sn at 3.48 Å. One O lies 1.06 Å along the normal and 0.76 Å sideways from a site of O, with 3 Sn at 2.06, 2.10 and 2.14 Å. From it, that site's other neighbours are 1 Sn at 3.85 Å. One O lies 0.96 Å along the normal and 0.83 Å sideways from a site of O, with 3 Sn at 2.04, 2.10 and 2.17 Å. From it, that site's other neighbours are 1 Sn at 3.89 Å. One Te lies 0.16 Å sideways from a site of O, with 4 Sn at 2.96 (×2) and 3.01 (×2) Å. Of the host's atoms, these have drawn together: Sn–Sn from 3.54 to 3.16 Å and Sn–Sn from 3.54 to 3.17 Å. Of the host's atoms, these have drawn apart: O–Sn from 2.22 to 2.89 Å. The sheet bends by 0.5 Å across the cell.", "Bader_charges_e": ["O -1.30", "O -1.34", "O -1.29", "O -1.35", "O -1.35", "Te -0.78"], "one_electron_levels_in_the_gap_eV": {"HSE06": ["2.22: empty, 57% on Sn, 42% on O", "3.22: empty, 71% on Sn, 22% on O, 6% on Te", "3.28: empty, 71% on Sn, 28% on O", "3.34: empty, 69% on Sn, 24% on O, 8% on Te", "3.47: empty, 70% on Sn, 23% on O, 6% on Te", "3.55: empty, 69% on Sn, 27% on O", "3.74: empty, 69% on Sn, 28% on O", "3.79: empty, 71% on Sn, 27% on O"], "r²SCAN+rVV10 with spin–orbit coupling": ["1.62 (×2): empty", "2.55 (×2): empty", "2.60 (×2): empty", "2.74 (×2): empty", "2.86 (×2): empty", "2.99 (×2): empty", "3.09 (×2): empty", "3.25 (×2): empty"]}, "charge_correction_eV": 3.12, "nearest_atoms": ["O 0.84 -2.30 0.90", "O 1.70 2.30 -1.32", "O 4.47 -2.23 0.67", "O -3.70 -1.40 -1.11", "O -2.78 3.11 0.94", "Te -0.90 0.41 -0.19", "Sn -4.53 -1.21 0.82", "Sn 2.62 -1.88 0.28", "Sn 2.63 2.29 0.54", "Sn -2.82 4.07 -0.93", "Sn 1.23 0.54 -2.22", "Sn -0.89 2.80 1.64", "Sn -3.39 0.48 -1.88", "O -4.62 0.96 -0.22", "Sn -3.20 -3.47 -1.29", "Sn -1.10 -1.86 1.70", "O 6.21 -0.04 -0.12", "Sn -4.83 2.47 1.28", "Sn 5.00 -3.47 -1.10", "O -0.41 4.15 0.09", "O -1.58 -3.25 0.20", "Sn 1.02 4.44 -1.45", "Sn 0.23 -3.40 -1.13", "Sn 6.56 -1.55 1.38", "O 2.77 -0.26 -0.82", "Sn 4.82 0.39 -1.60", "O -4.81 -3.38 0.15", "O -4.87 4.20 -0.14", "O 2.83 4.31 -0.11", "O 6.76 -3.40 0.16"], "next_states_found": [{"higher_by_eV": {"HSE06": 0.02}, "net_spin_μB": 0, "structure": "One Sn lies 1.31 Å outwards and 0.46 Å sideways from a site of Sn, with 2 O at 2.04 and 2.11 Å and 1 Te at 3.00 Å. One O lies 0.72 Å along the normal and 0.77 Å sideways from a site of O, with 3 Sn at 1.94, 2.18 and 2.30 Å. One O lies 1.33 Å along the normal and 0.81 Å sideways from a site of O, with 3 Sn at 2.04, 2.09 and 2.19 Å. From it, that site's other neighbours are 1 Sn at 3.93 Å. One Sn lies 1.18 Å inwards and 0.32 Å sideways from a site of Sn, with 4 O at 1.94 (×3) and 1.98 Å and 3 Sn at 3.16, 3.27 and 3.34 Å. One O lies 1.22 Å along the normal and 0.67 Å sideways from a site of O, with 2 Sn at 1.94 and 2.11 Å. From it, that site's other neighbours are 2 Sn at 2.51 and 2.97 Å. One Sn lies 0.84 Å outwards and 0.67 Å sideways from a site of Sn, with 2 O at 2.06 and 2.13 Å and 1 Te at 2.97 Å. One O lies 1.20 Å along the normal and 0.90 Å sideways from a site of O, with 3 Sn at 2.06, 2.11 and 2.14 Å. From it, that site's other neighbours are 1 Sn at 3.86 Å. One O lies 0.85 Å along the normal and 0.79 Å sideways from a site of O, with 3 Sn at 2.04, 2.10 and 2.16 Å. One Te lies 0.52 Å along the normal and 0.06 Å sideways from a site of O, with 4 Sn at 2.94, 2.97 and 3.00 (×2) Å. Of the host's atoms, these have drawn apart: O–Sn from 2.22 to 2.74 Å. The sheet bends by 0.4 Å across the cell."}, {"higher_by_eV": {"HSE06": 0.22}, "net_spin_μB": 0, "structure": "One Sn lies 1.02 Å outwards and 1.01 Å sideways from a site of Sn, with 2 O at 2.07 and 2.09 Å and 1 Te at 3.12 Å. From it, that site's other neighbours are 1 O at 3.71 Å. One O lies 0.17 Å outwards and 1.12 Å sideways from a site of Sn, with 1 Te at 2.03 Å and 1 Sn at 2.07 Å. One Sn lies 0.92 Å outwards and 1.00 Å sideways from a site of Sn, with 2 O at 2.08 and 2.11 Å, 1 Te at 3.01 Å and 1 Sn at 3.24 Å. One O lies 0.88 Å along the normal and 0.58 Å sideways from a site of O, with 3 Sn at 2.02, 2.12 and 2.14 Å. One O lies 0.94 Å along the normal and 0.62 Å sideways from a site of O, with 3 Sn at 2.08, 2.15 and 2.27 Å. From it, that site's other neighbours are 1 Sn at 3.45 Å. One Te lies 1.14 Å along the normal and 0.11 Å sideways from a site of O, with 1 O at 2.03 Å and 4 Sn at 3.01, 3.12 (×2) and 3.16 Å. A site of O is empty, and around it Sn–Sn is 3.75, 3.84 and 3.95 Å, against 3.54 and 3.78 Å in the perfect sheet. Of the host's atoms, these have drawn apart: O–Sn from 2.22 to 2.86 Å. The sheet bends by 0.3 Å across the cell."}]}, {"charge": 1, "method": "HSE06", "net_spin_μB": 1, "structure": "One O lies 1.03 Å along the normal and 0.80 Å sideways from a site of O, with 3 Sn at 2.06, 2.10 and 2.15 Å. From it, that site's other neighbours are 1 Sn at 3.88 Å. One O lies 1.00 Å along the normal and 0.78 Å sideways from a site of O, with 3 Sn at 2.08 and 2.11 (×2) Å. From it, that site's other neighbours are 1 Sn at 3.93 Å. One O lies 1.00 Å along the normal and 0.77 Å sideways from a site of O, with 3 Sn at 2.05, 2.10 and 2.15 Å. From it, that site's other neighbours are 1 Sn at 3.91 Å. One O lies 0.97 Å along the normal and 0.80 Å sideways from a site of O, with 3 Sn at 2.05, 2.10 and 2.16 Å. From it, that site's other neighbours are 1 Sn at 3.89 Å. One Te lies on a site of O, with 4 Sn at 2.96 (×3) and 2.97 Å. The sheet bends by 0.2 Å across the cell.", "largest_moments_μB": ["Sn 0.52", "O 0.09", "O 0.09", "O 0.08", "O 0.07"], "Bader_charges_e": ["O -1.35", "O -1.35", "O -1.35", "O -1.35", "Te -0.76"], "one_electron_levels_in_the_gap_eV": {"HSE06": ["3.39: up, empty, 70% on Sn, 26% on O", "3.47 (×2): up, empty, 70% on Sn, 23% on O, 8% on Te", "3.55: up, empty, 75% on Sn, 19% on O, 6% on Te", "3.92 (×2): up, empty, 70% on Sn, 29% on O", "1.17: down, empty, 65% on Sn, 35% on O", "3.39: down, empty, 70% on Sn, 26% on O", "3.46: down, empty, 70% on Sn, 22% on O, 8% on Te", "3.49: down, empty, 69% on Sn, 24% on O, 8% on Te", "3.55: down, empty, 75% on Sn, 19% on O, 6% on Te", "3.92 (×2): down, empty, 70% on Sn, 29% on O", "3.98: down, empty, 68% on Sn, 30% on O"], "r²SCAN+rVV10 with spin–orbit coupling": ["0.62: empty", "2.72 (×2): empty", "2.84 (×2): empty", "2.87 (×2): empty", "2.93 (×2): empty", "3.26 (×2): empty", "3.28: empty", "3.32 (×3): empty"]}, "charge_correction_eV": 0.84, "nearest_atoms": ["O 1.83 -2.68 1.12", "O 2.67 1.79 -1.07", "O -2.66 -1.84 -1.03", "O -1.83 2.70 1.01", "Te 0.00 0.00 0.03", "Sn 1.70 -3.58 -0.77", "Sn 3.56 1.58 0.83", "Sn -3.59 -1.74 0.85", "Sn -1.78 3.63 -0.86", "Sn 0.04 2.37 1.80", "Sn -2.35 0.05 -1.78", "Sn -0.07 -2.35 1.85", "Sn 2.33 -0.14 -1.77", "Sn 1.99 3.77 -1.33", "Sn 3.88 -2.08 1.34", "Sn -2.05 -3.89 -1.24", "Sn -3.88 2.07 1.27", "O 3.66 -0.51 -0.14", "O 0.58 3.70 0.25", "O -3.68 0.54 -0.22", "O -0.53 -3.69 0.27", "O -3.85 3.84 -0.10", "O -3.80 -3.86 0.10", "O 3.85 -3.79 -0.03", "O 3.79 3.87 -0.01", "O 5.50 1.62 0.02", "O -5.52 -1.63 0.03", "O -1.60 5.56 -0.06", "O 1.62 -5.53 0.01"]}, {"charge": 0, "method": "HSE06", "net_spin_μB": 0, "structure": "One O lies 0.99 Å along the normal and 0.79 Å sideways from a site of O, with 3 Sn at 2.05, 2.10 and 2.15 Å. From it, that site's other neighbours are 1 Sn at 3.89 Å. One O lies 0.99 Å along the normal and 0.79 Å sideways from a site of O, with 3 Sn at 2.05, 2.10 and 2.15 Å. From it, that site's other neighbours are 1 Sn at 3.88 Å. One O lies 1.00 Å along the normal and 0.79 Å sideways from a site of O, with 3 Sn at 2.06, 2.10 and 2.15 Å. From it, that site's other neighbours are 1 Sn at 3.88 Å. One O lies 0.99 Å along the normal and 0.79 Å sideways from a site of O, with 3 Sn at 2.06, 2.10 and 2.15 Å. From it, that site's other neighbours are 1 Sn at 3.88 Å. One Te lies on a site of O, with 4 Sn at 2.95 Å. The sheet bends by 0.1 Å across the cell.", "Bader_charges_e": ["O -1.35", "O -1.35", "O -1.35", "O -1.35", "Te -0.75"], "one_electron_levels_in_the_gap_eV": {"HSE06": ["3.38: empty, 69% on Sn, 27% on O", "3.44 (×2): empty, 69% on Sn, 23% on O, 8% on Te", "3.50: empty, 77% on Sn, 17% on O, 6% on Te", "3.90 (×2): empty, 71% on Sn, 29% on O", "3.94: empty, 69% on Sn, 29% on O"], "r²SCAN+rVV10 with spin–orbit coupling": ["2.79 (×2): empty", "2.89 (×2): empty", "2.92 (×2): empty", "2.97 (×2): empty", "3.30 (×2): empty", "3.35 (×4): empty"]}, "nearest_atoms": ["O 1.83 -2.68 1.04", "O 2.68 1.83 -1.04", "O -2.67 -1.83 -1.05", "O -1.83 2.68 1.02", "Te 0.00 0.00 -0.01", "Sn -3.60 -1.72 0.83", "Sn 1.73 -3.61 -0.84", "Sn 3.61 1.73 0.84", "Sn -1.72 3.61 -0.85", "Sn -0.06 -2.36 1.78", "Sn 2.36 -0.06 -1.79", "Sn 0.06 2.36 1.77", "Sn -2.35 0.06 -1.80", "Sn 2.07 3.88 -1.28", "Sn -3.88 2.07 1.25", "Sn -2.06 -3.88 -1.28", "Sn 3.88 -2.06 1.27", "O -3.69 0.54 -0.23", "O 3.69 -0.53 -0.22", "O 0.53 3.69 0.21", "O -0.53 -3.69 0.21", "O 3.85 -3.81 -0.08", "O -3.85 3.81 -0.10", "O -3.81 -3.85 0.08", "O 3.81 3.85 0.09", "O 1.62 -5.54 -0.02", "O -5.53 -1.62 0.01", "O -1.62 5.54 -0.03", "O 5.54 1.62 0.02"], "next_states_found": [{"higher_by_eV": {"HSE06": 0.17}, "net_spin_μB": 0, "structure": "One Sn lies 0.78 Å outwards and 1.15 Å sideways from a site of Sn, with 2 O at 2.10 and 2.12 Å, 1 Te at 2.86 Å and 1 Sn at 3.28 Å. From it, that site's other neighbours are 1 O at 4.02 Å. One Te lies 0.56 Å beyond the sheet's outer plane of atoms, in a hollow, with 4 Sn at 2.86, 3.03, 3.05 and 3.11 Å. A site of O is empty, and around it Sn–Sn is 3.40, 3.74 and 4.03 Å, against 3.54 and 3.78 Å in the perfect sheet. Those two sites are 2.21 Å apart. Of the host's atoms, these have drawn apart: O–Sn from 2.22 to 2.67 Å and O–Sn from 2.22 to 2.71 Å. The sheet bends by 0.5 Å across the cell."}]}, {"charge": -1, "method": "HSE06", "net_spin_μB": 1, "structure": "One Sn lies 1.28 Å outwards and 0.57 Å sideways from a site of Sn, with 1 O at 2.08 Å and 1 Te at 2.92 Å. From it, that site's other neighbours are 1 O at 3.37 Å. One O lies 1.06 Å along the normal and 0.95 Å sideways from a site of O, with 3 Sn at 2.08, 2.10 and 2.15 Å. From it, that site's other neighbours are 1 Sn at 3.75 Å. One Sn lies 0.79 Å outwards and 0.63 Å sideways from a site of Sn, with 2 O at 2.05 and 2.12 Å and 1 Te at 2.92 Å. One O lies 0.87 Å along the normal and 0.66 Å sideways from a site of O, with 3 Sn at 2.06, 2.10 and 2.14 Å. One O lies 0.73 Å along the normal and 0.65 Å sideways from a site of O, with 3 Sn at 2.05, 2.10 and 2.17 Å. One O lies 1.10 Å along the normal and 0.85 Å sideways from a site of O, with 3 Sn at 2.05, 2.10 and 2.15 Å. From it, that site's other neighbours are 1 Sn at 3.85 Å. One Te lies 0.67 Å along the normal and 0.06 Å sideways from a site of O, with 4 Sn at 2.92 (×2) and 2.97 (×2) Å. Of the host's atoms, these have drawn apart: O–Sn from 2.22 to 2.68 Å. The sheet bends by 0.2 Å across the cell.", "largest_moments_μB": ["Sn 0.66", "Sn 0.06"], "Bader_charges_e": ["Sn +0.60", "O -1.35", "Sn +1.15", "O -1.35", "O -1.34", "O -1.35", "Te -0.75"], "one_electron_levels_in_the_gap_eV": {"HSE06": ["0.13: up, filled, 59% on Sn, 39% on O", "1.84: up, filled, 82% on Sn, 14% on O", "3.39: up, empty, 70% on Sn, 22% on O, 8% on Te", "3.50: up, empty, 73% on Sn, 21% on O, 6% on Te", "3.56: up, empty, 73% on Sn, 20% on O, 7% on Te", "3.77: up, empty, 71% on Sn, 25% on O", "0.16: down, filled, 59% on Sn, 38% on O", "3.20: down, empty, 77% on Sn, 18% on O, 5% on Te", "3.43: down, empty, 71% on Sn, 22% on O, 7% on Te", "3.54: down, empty, 74% on Sn, 20% on O, 6% on Te", "3.66: down, empty, 72% on Sn, 21% on O, 6% on Te", "3.85: down, empty, 72% on Sn, 26% on O"], "r²SCAN+rVV10 with spin–orbit coupling": ["0.19 (×2): filled", "1.72: filled", "2.72: empty", "2.87 (×2): empty", "2.97 (×2): empty", "3.05: empty", "3.13: empty", "3.22: empty", "3.30: empty"]}, "charge_correction_eV": 0.66, "nearest_atoms": ["Sn 0.29 -2.19 2.35", "O 1.81 -2.67 1.01", "Sn 0.02 2.68 2.00", "O 2.50 2.00 -0.90", "O -2.57 -1.78 -0.80", "O -1.85 2.90 1.16", "Te 0.00 0.12 0.59", "Sn -1.71 3.78 -0.74", "Sn 3.51 1.91 0.93", "Sn -3.62 -1.72 1.02", "Sn 1.63 -3.51 -0.91", "Sn -2.13 0.11 -1.47", "Sn 2.09 0.08 -1.53", "O 0.48 3.92 0.34", "Sn 1.95 4.05 -1.19", "Sn 3.80 -1.94 1.30", "Sn -3.88 2.22 1.34", "Sn -2.25 -3.84 -1.36", "O -3.63 0.69 -0.14", "O 3.61 -0.36 -0.16", "O -3.84 3.98 -0.02", "O 3.68 4.05 0.15", "O -3.98 -3.71 0.21", "O 4.03 -3.66 0.04", "O -0.39 -3.97 -0.43", "O 1.85 -5.45 -0.05", "O 5.41 1.85 0.05", "O -1.66 5.76 0.02", "O -5.55 -1.44 0.11", "Sn 3.76 -5.49 1.13"], "next_states_found": [{"higher_by_eV": {"HSE06": 0.13}, "net_spin_μB": 1, "structure": "One Sn lies 0.69 Å outwards and 1.05 Å sideways from a site of Sn, with 2 O at 2.15 and 2.22 Å, 1 Te at 3.07 Å and 1 Sn at 3.26 Å. From it, that site's other neighbours are 1 O at 3.59 Å. One Sn lies 0.92 Å outwards and 1.10 Å sideways from a site of Sn, with 2 O at 2.06 and 2.16 Å, 1 Te at 2.89 Å and 1 Sn at 3.30 Å. From it, that site's other neighbours are 1 O at 3.80 Å. One O lies 0.95 Å along the normal and 0.97 Å sideways from a site of O, with 3 Sn at 2.06, 2.09 and 2.16 Å. From it, that site's other neighbours are 1 Sn at 3.21 Å. One Te lies 1.57 Å along the normal and 0.15 Å sideways from a site of O, with 4 Sn at 2.89, 2.99, 3.02 and 3.07 Å. The sheet bends by 0.3 Å across the cell."}, {"higher_by_eV": {"HSE06": 0.17}, "net_spin_μB": 1, "structure": "One Sn lies 0.36 Å outwards and 1.35 Å sideways from a site of Sn, with 2 O at 2.09 Å, 2 Sn at 3.06 and 3.28 Å and 1 Te at 3.18 Å. One O lies 0.61 Å along the normal and 0.92 Å sideways from a site of O, with 3 Sn at 2.09 (×2) and 2.17 Å. From it, that site's other neighbours are 1 Sn at 3.02 Å. One Sn lies 0.82 Å outwards and 0.91 Å sideways from a site of Sn, with 2 O at 2.06 and 2.14 Å and 1 Te at 2.89 Å. From it, that site's other neighbours are 1 O at 3.81 Å. One O lies 0.75 Å along the normal and 0.62 Å sideways from a site of O, with 3 Sn at 2.07, 2.10 and 2.12 Å. One O lies 0.79 Å along the normal and 0.80 Å sideways from a site of O, with 3 Sn at 2.06, 2.10 and 2.16 Å. From it, that site's other neighbours are 1 Sn at 2.99 Å. One O lies 0.72 Å along the normal and 0.63 Å sideways from a site of O, with 3 Sn at 2.10 (×2) and 2.13 Å. From it, that site's other neighbours are 1 Sn at 3.58 Å. One Te lies 1.45 Å along the normal and 0.05 Å sideways from a site of O, with 4 Sn at 2.89, 2.97, 3.00 and 3.18 Å. Of the host's atoms, these have drawn apart: O–Sn from 2.22 to 3.25 Å. The sheet bends by 0.3 Å across the cell."}]}, {"charge": -2, "method": "HSE06", "net_spin_μB": 0, "structure": "One Sn lies 0.36 Å beyond the sheet's outer plane of atoms, bridging two atoms, with 2 O at 2.12 and 2.14 Å and 2 Sn at 2.94 and 3.28 Å. One O lies 0.58 Å along the normal and 0.99 Å sideways from a site of O, with 3 Sn at 2.10 and 2.15 (×2) Å. From it, that site's other neighbours are 1 Sn at 3.03 Å. One Sn lies 0.84 Å outwards and 0.90 Å sideways from a site of Sn, with 2 O at 2.06 and 2.14 Å and 1 Te at 2.88 Å. From it, that site's other neighbours are 1 O at 3.81 Å. One O lies 0.66 Å along the normal and 0.62 Å sideways from a site of O, with 3 Sn at 2.07, 2.10 and 2.12 Å. From it, that site's other neighbours are 1 Sn at 3.04 Å. One O lies 0.72 Å along the normal and 0.62 Å sideways from a site of O, with 3 Sn at 2.07, 2.10 and 2.12 Å. One O lies 0.82 Å along the normal and 0.82 Å sideways from a site of O, with 3 Sn at 2.06, 2.10 and 2.15 Å. From it, that site's other neighbours are 1 Sn at 3.01 Å. One O lies 0.75 Å along the normal and 0.83 Å sideways from a site of O, with 3 Sn at 2.09, 2.11 and 2.19 Å. From it, that site's other neighbours are 1 Sn at 3.79 Å. One Te lies 1.47 Å along the normal and 0.06 Å sideways from a site of O, with 3 Sn at 2.88, 2.95 and 3.00 Å. A site of Sn is empty. Around a taken site of O, Sn–Sn has closed from 3.78 to 3.23 Å. Of the host's atoms, these have drawn apart: O–Sn from 2.22 to 2.67 Å (×2), O–Sn from 2.22 to 2.84 Å and O–Sn from 2.22 to 3.31 Å. The sheet bends by 0.3 Å across the cell.", "Bader_charges_e": ["Sn +0.83", "O -1.34", "Sn +1.06", "O -1.35", "O -1.35", "O -1.35", "O -1.33", "Te -0.75"], "one_electron_levels_in_the_gap_eV": {"HSE06": ["0.09: filled, 53% on Sn, 27% on O, 20% on Te", "0.18: filled, 55% on Sn, 25% on O, 20% on Te", "1.94: filled, 78% on Sn, 18% on O", "3.45: empty, 71% on Sn, 24% on O, 5% on Te", "3.59: empty, 72% on Sn, 23% on O, 5% on Te", "3.70 (×2): empty, 71% on Sn, 24% on O, 5% on Te", "3.91: empty, 71% on Sn, 27% on O"], "r²SCAN+rVV10 with spin–orbit coupling": ["0.09 (×2): filled", "0.21 (×2): filled", "1.81 (×2): filled", "2.91 (×2): empty", "3.06 (×2): empty", "3.15 (×2): empty", "3.26 (×2): empty"]}, "charge_correction_eV": 2.72, "nearest_atoms": ["Sn 0.15 -1.74 1.33", "O 2.04 -1.19 0.47", "Sn 0.31 4.40 2.07", "O 0.53 -6.54 -0.78", "O -2.00 -0.09 -0.75", "O -1.42 4.33 0.94", "O -1.18 -4.84 0.64", "Te 0.53 1.59 1.48", "Sn -1.38 1.88 -0.81", "Sn -2.98 -0.44 1.09", "Sn 2.16 1.46 -0.98", "Sn 0.79 -4.61 1.54", "O 3.94 1.08 0.04", "Sn 0.57 -7.77 0.92", "Sn 3.97 -0.68 1.26", "Sn -1.42 -5.94 -1.15", "Sn -3.04 -4.13 1.29", "Sn 2.08 -2.39 -1.25", "Sn -1.31 5.44 -0.83", "Sn -1.73 -1.93 -1.73", "Sn 2.48 -6.02 -1.40", "O -0.02 -2.32 -0.70", "O 0.91 5.54 0.36", "Sn -3.46 3.85 1.43", "O -3.16 2.10 0.28", "O -3.09 -2.44 -0.12", "O 2.17 -4.27 -0.15", "O -3.39 5.56 -0.09", "O 2.62 -7.81 -0.02", "O 4.31 -2.35 -0.12"], "next_states_found": [{"higher_by_eV": {"HSE06": 0.03}, "net_spin_μB": 0, "structure": "One Sn lies 1.14 Å outwards and 0.50 Å sideways from a site of Sn, with 1 O at 2.14 Å, 1 Te at 2.93 Å and 1 Sn at 3.11 Å. One O lies 0.89 Å along the normal and 1.00 Å sideways from a site of O, with 3 Sn at 2.09 and 2.13 (×2) Å. From it, that site's other neighbours are 1 Sn at 3.74 Å. One O lies 0.92 Å along the normal and 0.75 Å sideways from a site of O, with 3 Sn at 2.05, 2.09 and 2.16 Å. From it, that site's other neighbours are 1 Sn at 3.79 Å. One O lies 0.72 Å along the normal and 0.52 Å sideways from a site of O, with 3 Sn at 2.06 and 2.10 (×2) Å. One Sn lies 0.32 Å outwards and 0.95 Å sideways from a site of Sn, with 2 O at 2.11 and 2.13 Å and 1 Sn at 3.11 Å. From it, that site's other neighbours are 2 O at 3.39 and 3.42 Å. One O lies 0.62 Å along the normal and 0.80 Å sideways from a site of O, with 3 Sn at 2.09 and 2.13 (×2) Å. One O lies 0.97 Å along the normal and 0.68 Å sideways from a site of O, with 3 Sn at 2.05, 2.08 and 2.17 Å. From it, that site's other neighbours are 1 Sn at 4.01 Å. One O lies 0.98 Å along the normal and 0.48 Å sideways from a site of O, with 3 Sn at 2.11 Å. From it, that site's other neighbours are 1 Sn at 3.54 Å. One Te lies 0.30 Å along the normal and 0.16 Å sideways from a site of O, with 4 Sn at 2.91, 2.93, 2.97 and 2.99 Å. Of the host's atoms, these have drawn apart: O–Sn from 2.22 to 2.71 Å. The sheet bends by 0.4 Å across the cell."}, {"higher_by_eV": {"HSE06": 0.17}, "net_spin_μB": 0, "structure": "One Sn lies 1.26 Å outwards and 0.85 Å sideways from a site of Sn, with 1 O at 2.14 Å, 1 Te at 2.96 Å and 2 Sn at 3.13 and 3.32 Å. From it, that site's other neighbours are 1 O at 3.94 Å. One O lies 0.83 Å along the normal and 1.03 Å sideways from a site of O, with 3 Sn at 2.09 and 2.15 (×2) Å. From it, that site's other neighbours are 1 Sn at 3.42 Å. One Sn lies 0.94 Å outwards and 0.73 Å sideways from a site of Sn, with 2 O at 2.04 and 2.12 Å and 1 Te at 2.91 Å. From it, that site's other neighbours are 1 O at 3.88 Å. One O lies 0.66 Å along the normal and 0.65 Å sideways from a site of O, with 3 Sn at 2.08 (×2) and 2.11 Å. One Sn lies 0.28 Å outwards and 1.04 Å sideways from a site of Sn, with 2 O at 2.12 and 2.20 Å and 1 Sn at 3.13 Å. From it, that site's other neighbours are 2 O at 3.33 and 3.40 Å. One O lies 1.11 Å along the normal and 0.90 Å sideways from a site of O, with 3 Sn at 2.04, 2.08 and 2.18 Å. From it, that site's other neighbours are 1 Sn at 3.81 Å. One Te lies 1.12 Å along the normal and 0.05 Å sideways from a site of O, with 4 Sn at 2.91, 2.96, 2.98 and 3.04 Å. The sheet bends by 0.3 Å across the cell."}]}], "lowest_neutral_shapes_of_the_search": [{"method": "r²SCAN+rVV10, roughly, in the small cell", "above_the_lowest_eV": 0.0, "net_spin_μB": 0, "structure": "One O lies 1.01 Å along the normal and 0.76 Å sideways from a site of O, with 3 Sn at 2.06, 2.09 and 2.17 Å. From it, that site's other neighbours are 3 O at 2.57, 2.69 and 3.08 Å and 1 Sn at 3.87 Å. One O lies 0.99 Å along the normal and 0.75 Å sideways from a site of O, with 3 Sn at 2.06, 2.09 and 2.16 Å. From it, that site's other neighbours are 3 O at 2.57, 2.69 and 3.08 Å and 1 Sn at 3.88 Å. One O lies 1.00 Å along the normal and 0.75 Å sideways from a site of O, with 3 Sn at 2.06, 2.09 and 2.16 Å. From it, that site's other neighbours are 3 O at 2.57, 2.69 and 3.08 Å and 1 Sn at 3.88 Å. One O lies 1.00 Å along the normal and 0.76 Å sideways from a site of O, with 3 Sn at 2.06, 2.09 and 2.16 Å. From it, that site's other neighbours are 3 O at 2.57, 2.70 and 3.08 Å and 1 Sn at 3.86 Å. One Te lies on a site of O, with 4 Sn at 2.94 Å. The sheet bends by 0.1 Å across the cell."}, {"method": "r²SCAN+rVV10, roughly, in the small cell", "above_the_lowest_eV": 0.08, "net_spin_μB": 0, "structure": "One Sn lies 0.74 Å outwards and 1.13 Å sideways from a site of Sn, with 2 O at 2.09 and 2.15 Å, 1 Te at 2.85 Å and 1 Sn at 3.19 Å. From it, that site's other neighbours are 1 O at 3.93 Å. One Te lies 0.60 Å beyond the sheet's outer plane of atoms, with 4 Sn at 2.85, 2.99, 3.08 and 3.14 Å. A site of O is empty, and around it O–Sn is 2.09, 2.12, 2.19, 2.22, 2.43 and 2.60 Å, against 2.21 Å in the perfect sheet. Those two sites are 2.21 Å apart. The sheet bends by 0.4 Å across the cell."}], "run_times": ["r²SCAN+rVV10 single point in our DFT code (64 atoms): 26 s on 4 vCPUs (AMD EPYC).", "r²SCAN+rVV10 rough relaxations of the search, up to eight in turn, in our DFT code, 18 runs (64 atoms): 78 to 2,247 s each on 4 vCPUs (AMD EPYC, AMD EPYC 9755, Intel Xeon).", "relaxations with a learned potential, and not DFT (64 atoms): 10 s on one shared H100.", "r²SCAN+rVV10 single point in our DFT code, 7 runs (100 atoms): 32 to 136 s each on 16 vCPUs (AMD EPYC, AMD EPYC 9755, Intel Xeon 6975P-C).", "r²SCAN+rVV10 relaxation in our DFT code, 19 runs (100 atoms): 140 to 549 s each on 16 vCPUs (AMD EPYC 9755, Intel Xeon 6975P-C, Intel Xeon Platinum 8488C).", "HSE06 single point in our DFT code (100 atoms): 16 s on one H200.", "HSE06 relaxation in our DFT code, 24 runs (100 atoms): 12 to 35 s each on one H100.", "r²SCAN+rVV10 search for a lower electronic state in our DFT code, 10 runs (100 atoms): 185 to 323 s each on 16 vCPUs (AMD EPYC 9755, Intel Xeon 6975P-C).", "HSE06 search for a lower electronic state in our DFT code, 8 runs (100 atoms): 32 to 38 s each on one H100.", "screened hybrid single point in our DFT code (100 atoms): 31 s on one H200.", "screened hybrid single point with a search for a lower electronic state in our DFT code, 5 runs (100 atoms): 41 to 95 s each on one H100.", "rev-vdW-DF2 single point in our DFT code (100 atoms): 28 s on 16 vCPUs (AMD EPYC).", "rev-vdW-DF2 relaxation with a search for a lower electronic state in our DFT code, 5 runs (100 atoms): 120 to 654 s each on 16 vCPUs (AMD EPYC 9755, Intel Xeon 6975P-C).", "r²SCAN+rVV10 spin–orbit single point in our DFT code (100 atoms): 14 s on one H100.", "r²SCAN+rVV10 spin–orbit single point with a search for a lower electronic state in our DFT code, 5 runs (100 atoms): 11 to 28 s each on one H100."]}